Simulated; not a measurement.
{"material": "amorphous BeO on monolayer WS₂", "family": "amorphous insulators on monolayer channels", "design": {"channel": "WS2", "host": "Be", "guest": null, "share": 0.5, "nitrogen": 0}, "what": "one periodic stack of amorphous BeO and monolayer WS₂, with two interfaces", "formula": "Be84W12H8O88S24", "method": "A stack is periodic, with one perfect trigonal prismatic sheet of 12 formula units between the two faces of a film of the insulator. The film was melted and quenched alone by the learned potential PET-MAD, with every mass set to 25 u, and four hydrogens on each face, which extra anions balance (two H₂O in an oxide). Restraints kept it within 21 Å, the anions apart, and each hydrogen on an anion near its face. That potential, with D3's dispersion, laid the sheet on the film and set the stack's height. Then r²SCAN+rVV10 relaxed its atoms for up to about eight steps at Γ, and r²SCAN at one other k-point lined up the sheet and the film's middle by the potentials at their atoms. The insulator's edges are medians over 6 cells of the glass alone, which PET-MAD quenched and r²SCAN relaxed. They are from PBE0 with 1/ε∞ of exact exchange, in one snapshot of PET-MAD's zero-point and 300 K vibrations. The sheet is cut from the 2H crystal, as r²SCAN+rVV10 relaxes that. Its edges are the free sheet's in HSE06, each moved as spin–orbit coupling moves r²SCAN's. The code is our DFT code, but for the crystal, the spin–orbit shifts and the glass's ε∞, which are VASP's.", "check_against_measurements": {"summary": "This method failed its check, against 20 barriers for holes by photoemission on MoS₂ and WS₂ of one or more layers. A change of insulator was 1.31 eV off (root mean square), where 0.5 was allowed and predicting no change gives 1.28. The values were 1.0 eV off, and the worst, one each of TiO₂ and ZnO, 2.5 eV. Three changes of channel on silica were 0.95 eV off, against 0.57. Six conduction edges by internal photoemission were from 0.4 eV too low to 1.4 eV too high. These figures are from before hydrogen was tethered to the anions in the melt. The channel's gap, which the barrier for electrons subtracts, is unchecked, as are the density, the permittivity and the bonds.", "properties": {}}, "caveats": ["The barriers rest on the dipoles of the film's faces, which the potential and the assumed amount of hydrogen set, and the standard errors leave that out. The potential feels no long-range field, and nothing keeps a film unpolarised. So a stack's barriers are for the film's middle, between faces whose own can differ by 2 eV. An insulator that is grown on a sheet may meet it quite differently, and its screening of the sheet's gap isn't included.", "A stack has a gap if r²SCAN gives it over 0.3 eV at its one k-point. The others are averaged in, and the mean is unsound if they are the majority.", "By our own rule, a cell is partly crystallised if its cations' strongest Bragg peak is over half a perfect crystal's. Glassy ones have 0.15 to 0.4 of it, and some lie between.", "The hybrid's gaps of these glasses can miss those of real films by about 2 eV either way. Silica's is 9.9 eV against a measured 8.9 (Afanas'ev and Stesmans, 2000).", "The quick quench leaves defects in some films, such as molecules of water, or silicon with under four anions."], "this_stack": {"electron_barrier_ev": 3.594, "hole_barrier_ev": 2.652, "r2scan_gap_at_one_k_point_ev": 2.169}, "mean_of_all_stacks": {"electron_barrier_ev": 3.694, "hole_barrier_ev": 2.551, "percent_with_a_gap": 100.0}, "partly_crystallised": false, "strongest_bragg_peak_of_the_cations": 0.235, "closest_pair_across_without_hydrogen": {"atoms": "S–O", "angstrom": 3.03}, "hydrogens_on_no_anion": 0, "oxygens_with_two_or_more_hydrogens": 1, "quench_ps": 15.0, "structure_from_learned_potential": {"lattice_angstrom": [[10.97, 0.0, 0.0], [-5.485, 9.5, 0.0], [0.0, 0.0, 24.275]], "sites_fractional": [["W", 0.1588, 0.6591, 0.0744], ["S", 0.827, 0.3274, 0.0092], ["S", 0.8276, 0.3284, 0.138], ["W", 0.3272, 0.9954, 0.0742], ["S", 0.9943, 0.6602, 0.0088], ["S", 0.9928, 0.6611, 0.138], ["W", 0.1601, 0.1599, 0.0729], ["S", 0.8268, 0.828, 0.0088], ["S", 0.8275, 0.8279, 0.1375], ["W", 0.3271, 0.4946, 0.0736], ["S", 0.994, 0.1612, 0.009], ["S", 0.9953, 0.1613, 0.1377], ["W", 0.4953, 0.828, 0.0743], ["S", 0.161, 0.4947, 0.0094], ["S", 0.161, 0.4934, 0.1383], ["W", 0.4942, 0.3271, 0.0732], ["S", 0.1612, 0.994, 0.0087], ["S", 0.1581, 0.9922, 0.1368], ["W", 0.6606, 0.6611, 0.0733], ["S", 0.3274, 0.3279, 0.009], ["S", 0.327, 0.3271, 0.1369], ["W", 0.8275, 0.9946, 0.0735], ["S", 0.4933, 0.6614, 0.0093], ["S", 0.4941, 0.6607, 0.1377], ["W", 0.6605, 0.1612, 0.0738], ["S", 0.327, 0.8278, 0.0122], ["S", 0.3272, 0.8275, 0.1385], ["W", 0.8271, 0.4942, 0.0734], ["S", 0.4938, 0.1602, 0.0093], ["S", 0.4938, 0.1617, 0.1383], ["W", 0.993, 0.8265, 0.0728], ["S", 0.6605, 0.4942, 0.0089], ["S", 0.66, 0.4944, 0.1376], ["W", 0.994, 0.3277, 0.0736], ["S", 0.6598, 0.9942, 0.0094], ["S", 0.6614, 0.9951, 0.1384], ["Be", 0.9143, 0.2547, 0.5172], ["O", 0.1938, 0.0755, 0.337], ["Be", 0.5907, 0.5132, 0.8304], ["O", 0.4417, 0.1266, 0.3045], ["O", 0.5013, 0.0593, 0.3974], ["Be", 0.9856, 0.2706, 0.6722], ["O", 0.4315, 0.384, 0.3305], ["Be", 0.4536, 0.1687, 0.5893], ["Be", 0.827, 0.7237, 0.3549], ["O", 0.5515, 0.1011, 0.5855], ["O", 0.5005, 0.0992, 0.7557], ["O", 0.1264, 0.155, 0.5202], ["O", 0.7842, 0.9374, 0.4131], ["O", 0.9078, 0.4979, 0.3986], ["O", 0.7747, 0.1915, 0.3933], ["Be", 0.6062, 0.2546, 0.7407], ["O", 0.9516, 0.8804, 0.4765], ["O", 0.8963, 0.1803, 0.725], ["O", 0.7363, 0.2665, 0.7891], ["Be", 0.0099, 0.777, 0.4741], ["O", 0.8291, 0.9267, 0.7889], ["Be", 0.2864, 0.0452, 0.2879], ["O", 0.3371, 0.7909, 0.8918], ["O", 0.096, 0.6055, 0.5871], ["O", 0.2962, 0.1254, 0.4456], ["Be", 0.9188, 0.0061, 0.3688], ["Be", 0.5015, 0.7199, 0.5324], ["O", 0.8163, 0.5995, 0.3201], ["Be", 0.1397, 0.405, 0.7546], ["O", 0.0636, 0.3682, 0.5479], ["Be", 0.0883, 0.2122, 0.4623], ["Be", 0.7342, 0.3878, 0.8236], ["Be", 0.7868, 0.5308, 0.5377], ["O", 0.6565, 0.0052, 0.7552], ["O", 0.8787, 0.9516, 0.5657], ["Be", 0.7071, 0.7734, 0.7931], ["O", 0.2601, 0.2271, 0.6912], ["O", 0.7194, 0.6618, 0.8266], ["O", 0.1278, 0.6238, 0.3312], ["Be", 0.8632, 0.6671, 0.8269], ["Be", 0.6303, 0.8496, 0.4482], ["O", 0.8694, 0.3422, 0.4755], ["O", 0.2077, 0.3788, 0.4616], ["O", 0.0095, 0.4169, 0.7764], ["O", 0.7406, 0.3641, 0.5565], ["Be", 0.777, 0.1166, 0.338], ["Be", 0.9037, 0.343, 0.4058], ["O", 0.3831, 0.8371, 0.3286], ["O", 0.5499, 0.0387, 0.8554], ["Be", 0.8116, 0.0369, 0.7538], ["O", 0.9285, 0.3617, 0.6414], ["Be", 0.4292, 0.5559, 0.7616], ["Be", 0.2308, 0.779, 0.3116], ["Be", 0.3959, 0.908, 0.8374], ["Be", 0.8767, 0.2839, 0.763], ["O", 0.5937, 0.3747, 0.8344], ["O", 0.6262, 0.7298, 0.4928], ["O", 0.542, 0.3502, 0.7259], ["Be", 0.1232, 0.9515, 0.6819], ["Be", 0.4819, 0.0136, 0.3326], ["Be", 0.7072, 0.2191, 0.5852], ["O", 0.3653, 0.5164, 0.2477], ["O", 0.1433, 0.6735, 0.8099], ["O", 0.3734, 0.9407, 0.4792], ["Be", 0.891, 0.083, 0.592], ["O", 0.0528, 0.3763, 0.377], ["Be", 0.6545, 0.0018, 0.5386], ["Be", 0.139, 0.8152, 0.8134], ["Be", 0.0861, 0.9146, 0.328], ["O", 0.6733, 0.2407, 0.6821], ["O", 0.8708, 0.5299, 0.8279], ["Be", 0.289, 0.9361, 0.5467], ["O", 0.3189, 0.0875, 0.5563], ["Be", 0.9658, 0.5092, 0.4652], ["Be", 0.651, 0.6283, 0.5446], ["Be", 0.1632, 0.5051, 0.3382], ["Be", 0.972, 0.0135, 0.5119], ["Be", 0.3638, 0.4438, 0.4847], ["O", 0.9105, 0.1123, 0.3278], ["O", 0.4448, 0.5115, 0.6957], ["O", 0.5469, 0.8599, 0.5652], ["O", 0.3227, 0.1795, 0.7866], ["O", 0.1467, 0.3825, 0.6889], ["O", 0.9373, 0.8766, 0.3456], ["O", 0.3203, 0.6203, 0.6338], ["O", 0.1752, 0.874, 0.2915], ["Be", 0.9044, 0.8421, 0.6834], ["O", 0.0998, 0.7733, 0.4188], ["Be", 0.1849, 0.4866, 0.5061], ["Be", 0.4587, 0.3246, 0.7931], ["Be", 0.4883, 0.9326, 0.6056], ["Be", 0.4136, 0.4713, 0.3776], ["Be", 0.7915, 0.079, 0.4405], ["O", 0.0059, 0.8588, 0.6351], ["Be", 0.2002, 0.1163, 0.3988], ["Be", 0.0531, 0.637, 0.3837], ["O", 0.1527, 0.2804, 0.7848], ["Be", 0.221, 0.8349, 0.4625], ["O", 0.6451, 0.3346, 0.359], ["O", 0.4893, 0.9357, 0.6718], ["Be", 0.3409, 0.9185, 0.6656], ["O", 0.2855, 0.5621, 0.7542], ["Be", 0.2755, 0.6815, 0.7833], ["O", 0.1723, 0.3029, 0.3038], ["Be", 0.1295, 0.2647, 0.5688], ["Be", 0.3645, 0.5384, 0.5909], ["O", 0.9316, 0.6059, 0.5029], ["Be", 0.9627, 0.9116, 0.7824], ["Be", 0.1804, 0.1719, 0.2926], ["O", 0.9258, 0.1447, 0.4794], ["O", 0.3122, 0.8587, 0.6019], ["Be", 0.4323, 0.3885, 0.5814], ["O", 0.4875, 0.3098, 0.6232], ["O", 0.9945, 0.8093, 0.8147], ["O", 0.5813, 0.2577, 0.4627], ["Be", 0.0578, 0.676, 0.5437], ["O", 0.6487, 0.0017, 0.4751], ["Be", 0.3356, 0.047, 0.7678], ["O", 0.4469, 0.4665, 0.8054], ["Be", 0.331, 0.4072, 0.2904], ["Be", 0.2949, 0.5286, 0.6867], ["O", 0.2758, 0.3639, 0.5994], ["Be", 0.6309, 0.6066, 0.4525], ["Be", 0.1799, 0.4711, 0.4204], ["O", 0.1418, 0.8235, 0.519], ["Be", 0.054, 0.2391, 0.3511], ["Be", 0.5942, 0.6523, 0.6988], ["O", 0.7934, 0.1414, 0.5659], ["O", 0.1306, 0.5557, 0.4606], ["O", 0.314, 0.5541, 0.3693], ["Be", 0.6137, 0.1002, 0.7974], ["Be", 0.7717, 0.6198, 0.639], ["Be", 0.0055, 0.5359, 0.8058], ["O", 0.6371, 0.0465, 0.3075], ["Be", 0.6317, 0.2143, 0.3998], ["O", 0.0251, 0.1836, 0.6241], ["Be", 0.6126, 0.3561, 0.6664], ["Be", 0.4, 0.7356, 0.369], ["Be", 0.7797, 0.473, 0.3616], ["O", 0.4871, 0.8022, 0.4197], ["O", 0.0133, 0.9501, 0.7236], ["O", 0.4775, 0.4837, 0.4346], ["O", 0.7494, 0.7187, 0.6799], ["Be", 0.5372, 0.8471, 0.7572], ["O", 0.2577, 0.9592, 0.7023], ["Be", 0.4215, 0.0946, 0.4472], ["Be", 0.502, 0.2809, 0.3281], ["O", 0.281, 0.9418, 0.8185], ["O", 0.3491, 0.5751, 0.5254], ["O", 0.7498, 0.6841, 0.409], ["Be", 0.8129, 0.3803, 0.6635], ["O", 0.7661, 0.4882, 0.6593], ["Be", 0.2478, 0.6943, 0.6084], ["Be", 0.9075, 0.8355, 0.5862], ["O", 0.2372, 0.1287, 0.2437], ["O", 0.413, 0.8133, 0.792], ["Be", 0.8297, 0.8323, 0.4369], ["Be", 0.2794, 0.1664, 0.5112], ["Be", 0.4189, 0.3446, 0.6872], ["O", 0.0766, 0.1454, 0.4027], ["O", 0.7992, 0.6685, 0.5768], ["O", 0.6622, 0.5193, 0.4999], ["Be", 0.4977, 0.9441, 0.4418], ["O", 0.5237, 0.5634, 0.5848], ["Be", 0.0282, 0.4459, 0.5953], ["Be", 0.5827, 0.0628, 0.7077], ["Be", 0.1847, 0.281, 0.6543], ["Be", 0.7197, 0.3127, 0.4963], ["O", 0.4019, 0.3361, 0.5174], ["O", 0.575, 0.7246, 0.7531], ["Be", 0.2272, 0.2106, 0.7531], ["Be", 0.5326, 0.3758, 0.4783], ["H", 0.8801, 0.619, 0.2899], ["H", 0.4617, 0.5816, 0.2394], ["H", 0.2835, 0.1852, 0.2121], ["H", 0.6292, 0.9959, 0.2744], ["H", 0.6018, 0.0191, 0.8822], ["H", 0.1966, 0.3034, 0.8204], ["H", 0.2441, 0.7181, 0.8797], ["H", 0.328, 0.8181, 0.9292]]}, "structure_after_r2scan": {"lattice_angstrom": [[10.97, 0.0, 0.0], [-5.485, 9.5, 0.0], [0.0, 0.0, 24.275]], "sites_fractional": [["W", 0.0741, 0.6616, 0.0719], ["S", 0.7424, 0.3293, 0.0059], ["S", 0.7419, 0.3291, 0.1355], ["W", 0.241, 0.9969, 0.0716], ["S", 0.9088, 0.6622, 0.0064], ["S", 0.9072, 0.662, 0.1359], ["W", 0.0747, 0.1623, 0.0708], ["S", 0.7413, 0.8287, 0.0062], ["S", 0.7416, 0.8293, 0.1357], ["W", 0.2421, 0.4962, 0.0716], ["S", 0.9083, 0.1626, 0.0062], ["S", 0.9083, 0.1624, 0.1356], ["W", 0.4087, 0.829, 0.0714], ["S", 0.0758, 0.4966, 0.0067], ["S", 0.0749, 0.4953, 0.1363], ["W", 0.4084, 0.3297, 0.0708], ["S", 0.0749, 0.9957, 0.0063], ["S", 0.0729, 0.995, 0.1357], ["W", 0.5746, 0.6624, 0.0712], ["S", 0.2415, 0.3297, 0.0064], ["S", 0.2411, 0.3286, 0.1357], ["W", 0.7418, 0.9958, 0.0709], ["S", 0.4081, 0.662, 0.0067], ["S", 0.4086, 0.663, 0.1362], ["W", 0.5761, 0.1627, 0.0705], ["S", 0.2399, 0.8298, 0.0085], ["S", 0.2418, 0.8297, 0.1363], ["W", 0.7416, 0.4955, 0.0707], ["S", 0.408, 0.1623, 0.0063], ["S", 0.4108, 0.1636, 0.1348], ["W", 0.908, 0.8288, 0.0709], ["S", 0.575, 0.4962, 0.0061], ["S", 0.5753, 0.4957, 0.1354], ["W", 0.9087, 0.3293, 0.071], ["S", 0.5749, 0.9951, 0.0062], ["S", 0.5756, 0.9961, 0.1356], ["Be", 0.9318, 0.2547, 0.517], ["O", 0.2074, 0.0717, 0.3365], ["Be", 0.6088, 0.5134, 0.8328], ["O", 0.4548, 0.1223, 0.3031], ["O", 0.5181, 0.0583, 0.3965], ["Be", 0.0038, 0.2717, 0.6737], ["O", 0.4454, 0.3784, 0.3312], ["Be", 0.4707, 0.1695, 0.5895], ["Be", 0.8408, 0.7212, 0.3544], ["O", 0.5684, 0.1018, 0.5854], ["O", 0.5188, 0.1003, 0.7568], ["O", 0.1439, 0.1554, 0.5202], ["O", 0.8009, 0.9366, 0.4127], ["O", 0.9236, 0.4966, 0.3976], ["O", 0.7915, 0.1902, 0.3924], ["Be", 0.6239, 0.2557, 0.7414], ["O", 0.9684, 0.8803, 0.4761], ["O", 0.9137, 0.1807, 0.7267], ["O", 0.755, 0.2691, 0.7903], ["Be", 0.0265, 0.7768, 0.4735], ["O", 0.8472, 0.9264, 0.791], ["Be", 0.2987, 0.0395, 0.2874], ["O", 0.3524, 0.8021, 0.898], ["O", 0.1134, 0.6053, 0.5865], ["O", 0.3135, 0.1252, 0.445], ["Be", 0.9333, 0.0029, 0.3676], ["Be", 0.5193, 0.7201, 0.533], ["O", 0.8286, 0.5967, 0.3194], ["Be", 0.1588, 0.407, 0.7562], ["O", 0.0807, 0.3682, 0.5477], ["Be", 0.1059, 0.2122, 0.462], ["Be", 0.7524, 0.3884, 0.8259], ["Be", 0.8044, 0.5303, 0.5378], ["O", 0.6737, 0.0051, 0.758], ["O", 0.8971, 0.9526, 0.5663], ["Be", 0.7263, 0.7731, 0.7961], ["O", 0.2793, 0.2292, 0.6925], ["O", 0.7382, 0.6618, 0.8299], ["O", 0.1434, 0.6216, 0.3309], ["Be", 0.882, 0.6668, 0.8303], ["Be", 0.6462, 0.8486, 0.4476], ["O", 0.8859, 0.3413, 0.4748], ["O", 0.2253, 0.3792, 0.4613], ["O", 0.0282, 0.4191, 0.7777], ["O", 0.7593, 0.3645, 0.5563], ["Be", 0.7938, 0.1154, 0.337], ["Be", 0.9204, 0.3415, 0.4051], ["O", 0.3987, 0.8345, 0.3275], ["O", 0.5682, 0.0454, 0.8575], ["Be", 0.8292, 0.0371, 0.7558], ["O", 0.9478, 0.3634, 0.6425], ["Be", 0.4475, 0.5567, 0.7635], ["Be", 0.246, 0.776, 0.311], ["Be", 0.4152, 0.9119, 0.841], ["Be", 0.8952, 0.2855, 0.7645], ["O", 0.6111, 0.3744, 0.8366], ["O", 0.6443, 0.7309, 0.4926], ["O", 0.5607, 0.3515, 0.7267], ["Be", 0.1398, 0.9483, 0.6836], ["Be", 0.4974, 0.0111, 0.3314], ["Be", 0.7236, 0.2184, 0.5846], ["O", 0.3946, 0.5041, 0.2431], ["O", 0.1633, 0.6736, 0.8139], ["O", 0.391, 0.9404, 0.4784], ["Be", 0.9085, 0.0835, 0.593], ["O", 0.0695, 0.3748, 0.3763], ["Be", 0.6728, 0.0008, 0.5382], ["Be", 0.1576, 0.815, 0.8158], ["Be", 0.1004, 0.9101, 0.3284], ["O", 0.691, 0.2408, 0.6827], ["O", 0.8899, 0.5298, 0.8316], ["Be", 0.3042, 0.9356, 0.5476], ["O", 0.3359, 0.0876, 0.5563], ["Be", 0.982, 0.5085, 0.4648], ["Be", 0.6691, 0.6282, 0.5451], ["Be", 0.1791, 0.504, 0.3379], ["Be", 0.9898, 0.013, 0.5121], ["Be", 0.3812, 0.4439, 0.4844], ["O", 0.9271, 0.1107, 0.3269], ["O", 0.4637, 0.5143, 0.697], ["O", 0.5651, 0.8606, 0.5656], ["O", 0.3403, 0.1802, 0.7882], ["O", 0.1654, 0.3832, 0.6904], ["O", 0.9512, 0.8738, 0.3445], ["O", 0.3358, 0.6196, 0.6344], ["O", 0.1882, 0.8691, 0.2914], ["Be", 0.9222, 0.8427, 0.685], ["O", 0.1167, 0.7738, 0.4179], ["Be", 0.2016, 0.4875, 0.5061], ["Be", 0.4756, 0.3248, 0.796], ["Be", 0.5061, 0.9344, 0.6058], ["Be", 0.4294, 0.4691, 0.3773], ["Be", 0.8091, 0.0787, 0.4403], ["O", 0.0233, 0.8586, 0.6365], ["Be", 0.2176, 0.1167, 0.398], ["Be", 0.0695, 0.6362, 0.3834], ["O", 0.1722, 0.2824, 0.7863], ["Be", 0.2384, 0.8367, 0.4617], ["O", 0.6605, 0.331, 0.3578], ["O", 0.508, 0.9376, 0.6721], ["Be", 0.3588, 0.9181, 0.6666], ["O", 0.3048, 0.5648, 0.7557], ["Be", 0.2959, 0.6817, 0.7874], ["O", 0.188, 0.2989, 0.3018], ["Be", 0.1471, 0.265, 0.5691], ["Be", 0.3807, 0.5389, 0.5912], ["O", 0.9483, 0.606, 0.5023], ["Be", 0.9809, 0.9111, 0.7847], ["Be", 0.1898, 0.1642, 0.291], ["O", 0.9431, 0.1451, 0.4789], ["O", 0.3292, 0.8591, 0.6023], ["Be", 0.45, 0.3892, 0.5818], ["O", 0.5058, 0.3107, 0.6231], ["O", 0.0131, 0.8091, 0.8173], ["O", 0.5988, 0.2572, 0.4627], ["Be", 0.0744, 0.676, 0.5432], ["O", 0.6655, 0.0013, 0.4747], ["Be", 0.354, 0.0482, 0.7694], ["O", 0.4654, 0.4676, 0.8074], ["Be", 0.3479, 0.3994, 0.2889], ["Be", 0.3132, 0.5302, 0.6878], ["O", 0.2932, 0.3647, 0.5999], ["Be", 0.6471, 0.6054, 0.4525], ["Be", 0.196, 0.4698, 0.42], ["O", 0.1587, 0.8235, 0.5187], ["Be", 0.0712, 0.2376, 0.3505], ["Be", 0.6128, 0.6552, 0.7005], ["O", 0.8107, 0.1411, 0.5658], ["O", 0.1466, 0.5549, 0.4597], ["O", 0.3306, 0.5527, 0.3677], ["Be", 0.6322, 0.1035, 0.7991], ["Be", 0.7896, 0.6209, 0.6397], ["Be", 0.0241, 0.5366, 0.8086], ["O", 0.6538, 0.045, 0.3064], ["Be", 0.6488, 0.2123, 0.3988], ["O", 0.0427, 0.1845, 0.625], ["Be", 0.6302, 0.3559, 0.6667], ["Be", 0.4159, 0.7335, 0.3681], ["Be", 0.7949, 0.4703, 0.3605], ["O", 0.5042, 0.8013, 0.4185], ["O", 0.0316, 0.9491, 0.7257], ["O", 0.4942, 0.4845, 0.4344], ["O", 0.767, 0.72, 0.6806], ["Be", 0.5579, 0.8471, 0.7636], ["O", 0.2754, 0.9579, 0.7037], ["Be", 0.4381, 0.0937, 0.4467], ["Be", 0.516, 0.2765, 0.3274], ["O", 0.2998, 0.9425, 0.8197], ["O", 0.3653, 0.5767, 0.5255], ["O", 0.7662, 0.683, 0.4091], ["Be", 0.8306, 0.3803, 0.6641], ["O", 0.7838, 0.4887, 0.6593], ["Be", 0.2648, 0.6947, 0.6086], ["Be", 0.9248, 0.8362, 0.5876], ["O", 0.2434, 0.1169, 0.2421], ["O", 0.4345, 0.8109, 0.7994], ["Be", 0.8444, 0.8308, 0.4376], ["Be", 0.2964, 0.1665, 0.5111], ["Be", 0.4375, 0.3478, 0.6894], ["O", 0.0949, 0.1468, 0.4022], ["O", 0.8172, 0.6692, 0.5773], ["O", 0.6791, 0.5188, 0.5002], ["Be", 0.514, 0.943, 0.441], ["O", 0.5406, 0.5647, 0.5845], ["Be", 0.0462, 0.4459, 0.5956], ["Be", 0.5997, 0.0623, 0.709], ["Be", 0.2035, 0.2823, 0.6553], ["Be", 0.7373, 0.3126, 0.496], ["O", 0.419, 0.3363, 0.5175], ["O", 0.5946, 0.7253, 0.7559], ["Be", 0.2445, 0.2106, 0.7542], ["Be", 0.5502, 0.3738, 0.4789], ["H", 0.8913, 0.6167, 0.2887], ["H", 0.4938, 0.5699, 0.2417], ["H", 0.2928, 0.1724, 0.2107], ["H", 0.6454, 0.993, 0.2735], ["H", 0.6201, 0.028, 0.8851], ["H", 0.2173, 0.3059, 0.8218], ["H", 0.2684, 0.7238, 0.8812], ["H", 0.3162, 0.8351, 0.9277]]}, "definitions": "The barrier for holes is the channel's valence edge less the insulator's, and that for electrons is the insulator's conduction edge less the channel's. By our own rule, the glass's valence edge passes over one filled level for every 20 anions, which in oxides usually puts it 0.2 to 0.7 eV under the highest, and with nitrogen can put it further. Its conduction edge passes over up to as many empty levels that are spread over fewer than ten atoms.", "run_times": ["r²SCAN and HSE06 on the channel in our DFT code, 2 runs (3 to 12 atoms): 22 to 28 s each on 16 vCPUs (AMD EPYC, Intel Xeon).", "melt, quench and vibrations of the glass with PET-MAD, 6 runs (152 atoms): 3,662 to 5,825 s each on 4 vCPUs (AMD EPYC).", "r²SCAN relaxation of the glass in our DFT code, 6 runs (152 atoms): 61 to 230 s each on 16 vCPUs (AMD EPYC, Intel Xeon).", "levels of the glass in our DFT code, once with HSE06 and twice with dielectric-dependent PBE0, 6 runs (152 atoms): 126 to 235 s each on 16 vCPUs (AMD EPYC, Intel Xeon).", "melt and quench of the film with PET-MAD, 16 runs (180 atoms): 1,250 to 4,261 s each on 4 vCPUs (AMD EPYC, Intel Xeon).", "relaxation of the sheet on the film with PET-MAD and D3, 16 runs (216 atoms): 903 to 1,410 s each on 4 vCPUs (AMD EPYC).", "r²SCAN+rVV10 relaxation of the stack in our DFT code, 16 runs (216 atoms): 51 to 96 s each on 16 vCPUs (AMD EPYC, Intel Xeon)."]}